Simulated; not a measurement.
{"fragment": "Ni(Me-amd)2", "formula": "NiC8H18N4", "abbreviations": {"Me-amd": "N,N'-dimethylacetamidinate, C4H9N2"}, "face": "δ-Ni₂Si(100)", "about": "Part of a network of reactions for the thermal atomic layer deposition of Ni2Si on itself. The slab was cut from the crystal at rev-vdW-DF2's lattice (a = 5.016, b = 3.715, c = 7.040 Å), and is 6.9 Å thick, with its lowest 44% of atoms held and Ni outermost. In rev-vdW-DF2 it had the lowest surface energy, by only 1 to 3%, of 57 endings of 9 low-index faces that aren't polar, each in its smallest cell, at chemical potentials midway between those of the film's equilibria with its two neighbouring solids. In rev-vdW-DF2's tests of this slab with Cl, CO and an adatom, a finer k-mesh than the energies' moved an energy of adsorption by up to 0.007 eV (0.5%), a wider cell (where the site was the same) by 0.009 eV (0.7%), and more held layers by 0.07 eV (5.0%), where the percentages are of those energies' mean size. The film is taken to be this form of the crystal, though it may grow in another, or be amorphous.", "method": "Plane-wave PAW DFT. rev-vdW-DF2 made the structures and vibrations, from starts that learned potentials proposed, and r²SCAN+rVV10, optB88-vdW and RPBE are single points on those structures. optB88-vdW is close kin to rev-vdW-DF2, so their agreement shows little, and RPBE has no dispersion, so it binds large fragments too weakly. A star marks what is adsorbed. Each fragment is alone in its cell on a clean face, where a film that grows is crowded and rough. Energies are electronic, with no zero-point energy unless they say so. The slab is Ni72Si36, with its lowest 48 atoms held, in a cell of 1.57 nm² by 25 Å, with a dipole correction. Its k-mesh is 2×2 shifted for structures and 2×2 shifted for energies, which are extrapolated from a Gaussian smearing of 0.2 eV. Each energy had a search for lower electronic states. rev-vdW-DF2's also tested for a magnet, and the other methods have spin only where it found one. Free molecules and solids were relaxed in rev-vdW-DF2 too, in cells and meshes of their own, and each method has one cutoff for them and the slab. Atoms count as bonded within 1.22 times the sum of their covalent radii plus 0.1 Å, and hollows of different stacking aren't told apart. Wavenumbers are with the slab held still, so by the reduced mass the stretch of a bond to one of its atoms is too low, by up to about half where that atom is much the lighter.", "search": "The learned potential PET-MAD relaxed 112 starts, which were made by bringing the free molecule down onto the face, and as that could put its centre on the slab, 72 more that were docked. It then tried 96 changes to the lowest. Another learned potential relaxed 144 more starts. DFT relaxed 4 of the proposed structures.", "known_errors": ["Against 9 binding energies of H, O and small molecules on Ru, Rh and Ir, derived from measurements, the mean absolute error was 0.33 eV (29% of the mean size) in rev-vdW-DF2, 0.49 (43%) in r²SCAN+rVV10, 0.33 (29%) in optB88-vdW and 0.29 (25%) in RPBE. In rev-vdW-DF2, all of them were too strong. RPBE's error is mostly that of NH₃ and two alkanes, which it binds too weakly or not at all. In rev-vdW-DF2, 7 differences between them of over 0.2 eV (0.61 on average) were 25% off, and 100% had the right sign. So rev-vdW-DF2 missed our pass mark (0.2 eV and 25%, with differences under 50% off and 85% right in sign). Trends between faces are barely tested. No measured case had a halogen, a precursor or a large ligand, or was on Mo or a compound.", "In all 26 whole reactions that were checked against tabulated enthalpies (of metal halides, carbonyls and RuO₄), all four methods put the way from the gaseous precursor to the film too far uphill, by a mean 1.6 to 1.9 eV a molecule (47% to 57% of the mean size). Their spread doesn't show this error, and how it's shared among the steps is unknown.", "A random 75 early fragments were searched again, about three times as hard and from another seed. In rev-vdW-DF2 that found a state over 0.1 eV lower (3% of a mean formation energy) in 6 of them, by at most 0.8 eV. The larger ones among them had had about 50 to 65 starts on PET-MAD, where later ones have 112."], "adsorption_energy_eV": {"reaction": "Ni(Me-amd)2(g) → Ni(Me-amd)2*", "rev-vdW-DF2": -4.35, "r²SCAN+rVV10": -4.62, "optB88-vdW": -4.39, "RPBE": -1.92, "range": "2.70 eV, 71% of their mean size (0.27 eV without RPBE)", "signs": "agree"}, "formation_energy_eV": {"reaction": "Ni(solid) + 8 CH4(g) + 4 NH3(g) → Ni(Me-amd)2* + 13 H2(g)", "rev-vdW-DF2": 6.09, "r²SCAN+rVV10": 7.07, "optB88-vdW": 5.82, "RPBE": 10.18, "range": "4.36 eV, 60% of their mean size (1.25 eV without RPBE)", "signs": "agree"}, "desorption": {"about": "Whole, by detailed balance with an ideal gas, assuming that every collision sticks with no barrier, on 15 sites a nm². It may react sooner. The adsorbate's atoms vibrate harmonically on a rigid slab, with imaginary modes and those under 50 cm⁻¹ raised to that, which understates the entropy of what is loosely bound.", "°C": [200, 300, 400], "rev-vdW-DF2_zero_point_change_on_adsorbing_eV": 0.08, "free_energy_of_adsorption_at_10_Pa_eV": {"rev-vdW-DF2": [-2.6, -2.25, -1.9], "r²SCAN+rVV10": [-2.88, -2.52, -2.17], "optB88-vdW": [-2.64, -2.28, -1.93], "RPBE": [-0.17, 0.19, 0.54]}, "log10_rate_constant_per_s": {"rev-vdW-DF2": [-24.0, -16.1, -10.6], "r²SCAN+rVV10": [-26.9, -18.5, -12.6], "optB88-vdW": [-24.4, -16.4, -10.8], "RPBE": [2.0, 5.3, 7.7], "range": [28.9, 23.8, 20.3], "range_without_RPBE": [2.9, 2.4, 2.0]}}, "in_rev-vdW-DF2": {"bonded": "Ni to 4 Ni and 1 Si; N to 1 Ni (×4)", "bonds_to_the_slab_Å": {"Ni1–Si(s)": [2.19], "Ni1–Ni(s)": [2.44, 2.48, 2.49, 2.59], "N6–Ni(s)": [1.97], "N12–Ni(s)": [1.98], "N21–Ni(s)": [2.06], "N27–Ni(s)": [1.94]}, "own_bonds_Å": {"C2–N6": 1.46, "N6–C7": 1.32, "C7–C8": 1.5, "Ni1–N12": 1.95, "C7–N12": 1.38, "N12–C13": 1.47, "Ni1–N21": 1.93, "C17–N21": 1.47, "N21–C22": 1.38, "C22–C23": 1.5, "C22–N27": 1.32, "N27–C28": 1.46}, "bader_charge_e": -0.57, "bader_charges_e": {"Ni1": 0.22, "C2": 0.32, "N6": -1.1, "C7": 0.96, "C8": 0.02, "N12": -1.07, "C13": 0.32, "C17": 0.32, "N21": -1.06, "C22": 0.96, "C23": 0.02, "N27": -1.11, "C28": 0.33}, "work_function_eV": {"clean": 4.96, "with_it": 3.49}, "d_band_centre_of_the_bonded_atoms_when_clean_eV": -1.49, "largest_move_of_a_slab_atom_Å": 0.58, "wavenumbers_cm-1": "44 57 63 79 85 91 93 99 110 133 152 157 188 195 204 222 227 238 252 266 272 283 294 339 349 368 388 396 411 523 526 539 540 605 611 800 801 943 946 1000 1001 1015 1016 1061 1070 1086 1088 1107 1109 1132 1132 1138 1141 1302 1306 1353 1353 1368 1376 1390 1399 1400 1404 1415 1421 1422 1430 1434 1442 1442 1445 1456 1460 1506 1511 2753 2892 2894 2900 2946 2947 2947 2952 2958 2960 2994 2999 3015 3021 3030 3031 3072 3075", "poses_and_their_eV_above_it_on_the_structures_mesh": [["Ni to 4 Ni and 1 Si; N to 1 Ni (×4)", 0.0], ["Ni to 2 Ni and 2 Si; N to 1 Ni and 1 Si; N to 1 Ni (×2)", 0.11], ["Ni to 1 Ni and 1 Si; N to 1 Ni (×4); C to 1 Ni", 0.82], ["Ni to 1 Ni; N to 1 Ni (×2)", 0.96]], "structure_Å": "Ni1 0.00 0.00 1.07; C2 4.08 0.11 2.26; H3 4.02 0.43 3.31; H4 4.83 -0.69 2.16; H5 4.44 0.97 1.67; N6 2.78 -0.31 1.74; C7 2.05 -1.15 2.45; C8 2.52 -1.75 3.75; H9 1.95 -1.35 4.60; H10 3.58 -1.57 3.93; H11 2.35 -2.84 3.74; N12 0.82 -1.53 1.97; C13 -0.05 -2.36 2.82; H14 -1.02 -2.46 2.32; H15 0.37 -3.37 2.97; H16 -0.22 -1.89 3.81; C17 0.24 2.51 2.50; H18 -0.10 3.56 2.54; H19 0.43 2.15 3.53; H20 1.19 2.48 1.95; N21 -0.72 1.64 1.80; C22 -1.95 1.44 2.38; C23 -2.37 2.34 3.51; H24 -2.22 3.39 3.20; H25 -3.42 2.21 3.77; H26 -1.76 2.18 4.41; N27 -2.71 0.49 1.89; C28 -4.03 0.23 2.45; H29 -4.03 0.21 3.55; H30 -4.77 0.99 2.11; H31 -4.39 -0.74 2.08; Si(s) 0.07 -0.03 -1.12; Ni(s) -0.82 1.94 -0.24; Ni(s) 2.29 0.09 -0.13; Ni(s) 0.85 -2.05 0.06; Ni(s) -2.29 -0.18 0.11"}, "run_times": ["a search for a fragment's poses with the learned potential PET-MAD (139 atoms): 3,876 s on 16 vCPUs (AMD EPYC).", "relaxations with a learned potential, and not DFT (139 atoms): 42 s on one shared H100.", "rev-vdW-DF2 relaxation of a slab, 5 runs (108 to 139 atoms): 70 to 945 s each on 16 vCPUs (AMD EPYC, Intel Xeon).", "rev-vdW-DF2 single point on a slab, with a search for lower electronic states, 3 runs (108 to 139 atoms): 65 to 739 s each on 16 vCPUs (AMD EPYC, Intel Xeon).", "r²SCAN+rVV10 single point on a slab, with a search for lower electronic states, 2 runs (108 to 139 atoms): 272 to 314 s each on 16 vCPUs (AMD EPYC, Intel Xeon).", "optB88-vdW single point on a slab, with a search for lower electronic states, 2 runs (108 to 139 atoms): 76 to 188 s each on 16 vCPUs (AMD EPYC, Intel Xeon).", "RPBE single point on a slab, with a search for lower electronic states, 2 runs (108 to 139 atoms): 69 to 70 s each on 16 vCPUs (AMD EPYC, Intel Xeon).", "rev-vdW-DF2 force constants of an adsorbate by finite differences in the DFT code, 6 runs (139 atoms): 886 to 1,132 s each on 16 vCPUs (AMD EPYC)."]}